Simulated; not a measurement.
{"material": "amorphous Ta₀.₈La₀.₂O₂.₃ on 4H-SiC", "family": "amorphous insulators on GaN and silicon carbide", "design": {"channel": "4H-SiC", "host": "Ta", "guest": "La", "share": 0.2, "nitrogen": 0}, "what": "one cell of amorphous Ta₀.₈La₀.₂O₂.₃", "formula": "La6Ta24O69", "method": "Quenched from the melt with the learned potential PET-MAD, which also gave the vibrations, and relaxed with its cell in r²SCAN (our DFT code). The gap with vibrations is from one snapshot, so its difference from the gap at rest is noisy. A gap is at Γ. It passes over one filled level for every 20 anions, and up to as many empty ones that are spread over fewer than ten atoms. The optical permittivity is from r²SCAN in VASP.", "check_against_measurements": {"summary": "Barriers for holes were compared with 18 photoemission values from three groups, mostly of simple oxides on GaN. A change of insulator within one group's values was 0.63 eV off, against 1.03 eV for predicting no change, but among the metal oxides alone it was hardly better than predicting no change. Barriers for electrons failed the same check (1.6 eV off, no better than no change), and oxynitrides, the interface's own dipole and the other properties are unchecked.", "properties": {"barrier for holes": {"bar": "missed, with an error in a change of 0.63 eV, where 0.5 was allowed and predicting no change gives 1.03", "least_change_taken_as_resolved": "0.65 eV"}}, "failed": {"barrier for electrons": "an error in a change of 1.63 eV, against a bar of 0.50 and 1.60 for predicting no change"}}, "known_limit": "Against 12 measured cases on GaN and SiC, ten of this method's conduction edges were within about 0.8 eV, as often high as low. MgO's was about 3 eV too low, and that of an oxide of Al and Ti 1.5 eV too high. So a change in the barrier for electrons between insulators was no better than predicting none.", "caveats": ["By our own rule, a cell is partly crystallised if its cations' strongest Bragg peak is over half a perfect crystal's. Glassy ones have 0.15 to 0.4 of it, and some lie between.", "The hybrid's gaps of these glasses can miss those of real films by about 2 eV either way. Silica's is 9.9 eV against a measured 8.9 (Afanas'ev and Stesmans, 2000), and MgO's barriers on GaN are 2.3 eV for holes and 0.1 for electrons, against a measured 1.2 and 2.8 (Supardan and colleagues, 2019)."], "quench_ps": 14.4, "partly_crystallised": false, "density_g_cm3": 6.895, "optical_permittivity_zz": 3.921, "gap_ev": {"r2scan": 4.017, "hse06": 5.087, "dielectric_dependent_pbe0": 5.903, "dielectric_dependent_pbe0_with_vibrations": 5.783}, "cations": {"La": {"anions_around": 7.0, "median_bond_angstrom": 2.512}, "Ta": {"anions_around": 5.542, "median_bond_angstrom": 1.942}}, "largest_force_left_ev_angstrom": 0.042, "structure_from_learned_potential": {"lattice_angstrom": [[11.553, 0.0, 0.0], [0.0, 11.553, 0.0], [0.0, 0.0, 11.553]], "sites_fractional": [["La", 0.8043, 0.9903, 0.9482], ["Ta", 0.5219, 0.2864, 0.2729], ["La", 0.6875, 0.8758, 0.2632], ["Ta", 0.4815, 0.8607, 0.9289], ["Ta", 0.218, 0.0743, 0.568], ["O", 0.8361, 0.4425, 0.9667], ["O", 0.67, 0.0956, 0.8341], ["Ta", 0.8773, 0.356, 0.4625], ["O", 0.4392, 0.1648, 0.2183], ["O", 0.4119, 0.9931, 0.8611], ["O", 0.7475, 0.639, 0.91], ["O", 0.8592, 0.2143, 0.5483], ["O", 0.9761, 0.3456, 0.1457], ["Ta", 0.8517, 0.6597, 0.0489], ["O", 0.1279, 0.7603, 0.0619], ["O", 0.6206, 0.5553, 0.3411], ["O", 0.178, 0.4345, 0.7044], ["O", 0.3493, 0.4276, 0.8807], ["O", 0.3945, 0.7413, 0.0166], ["O", 0.1208, 0.3955, 0.9881], ["O", 0.6703, 0.2734, 0.2061], ["O", 0.8389, 0.8724, 0.7601], ["La", 0.6817, 0.7263, 0.7327], ["O", 0.5204, 0.2941, 0.4324], ["Ta", 0.1024, 0.3731, 0.2393], ["O", 0.3885, 0.5442, 0.6724], ["Ta", 0.6619, 0.4995, 0.9591], ["Ta", 0.1237, 0.7265, 0.8964], ["O", 0.4, 0.6482, 0.237], ["O", 0.9404, 0.6275, 0.1873], ["O", 0.0594, 0.9765, 0.2082], ["O", 0.9008, 0.5318, 0.3948], ["O", 0.6089, 0.6341, 0.5584], ["O", 0.2119, 0.0584, 0.0108], ["O", 0.4939, 0.9222, 0.0862], ["Ta", 0.6648, 0.2484, 0.803], ["Ta", 0.2556, 0.0375, 0.8442], ["O", 0.3337, 0.0929, 0.6817], ["O", 0.0241, 0.3073, 0.8212], ["O", 0.0587, 0.3567, 0.3973], ["Ta", 0.5487, 0.5786, 0.1979], ["O", 0.9396, 0.0776, 0.7436], ["O", 0.4608, 0.7405, 0.8067], ["O", 0.4495, 0.8816, 0.3271], ["Ta", 0.4077, 0.5776, 0.8189], ["Ta", 0.9511, 0.332, 0.9773], ["Ta", 0.1419, 0.4384, 0.5426], ["O", 0.5751, 0.5374, 0.819], ["Ta", 0.1229, 0.9243, 0.0623], ["O", 0.2688, 0.8918, 0.1773], ["O", 0.2557, 0.912, 0.5207], ["Ta", 0.7594, 0.1468, 0.2698], ["O", 0.5206, 0.5268, 0.0374], ["O", 0.0014, 0.9333, 0.9569], ["O", 0.1452, 0.9955, 0.7221], ["O", 0.46, 0.4292, 0.2382], ["O", 0.1085, 0.1971, 0.6093], ["Ta", 0.0057, 0.9489, 0.3724], ["Ta", 0.9564, 0.2282, 0.6844], ["O", 0.5147, 0.9091, 0.5696], ["O", 0.1374, 0.5328, 0.2514], ["O", 0.98, 0.9183, 0.542], ["O", 0.5614, 0.2646, 0.6834], ["O", 0.0626, 0.7797, 0.752], ["O", 0.2142, 0.2697, 0.2106], ["La", 0.4624, 0.5029, 0.4854], ["O", 0.7173, 0.5633, 0.1147], ["Ta", 0.4054, 0.8014, 0.1693], ["O", 0.0352, 0.7855, 0.3508], ["O", 0.3298, 0.1266, 0.4608], ["O", 0.8618, 0.0084, 0.3417], ["O", 0.8644, 0.2604, 0.3286], ["O", 0.7531, 0.045, 0.1458], ["O", 0.8143, 0.8077, 0.0851], ["O", 0.9791, 0.6533, 0.9411], ["O", 0.1095, 0.5821, 0.4789], ["O", 0.7695, 0.7448, 0.3805], ["O", 0.5799, 0.7404, 0.1748], ["Ta", 0.7468, 0.6125, 0.4741], ["La", 0.5148, 0.1252, 0.5534], ["La", 0.2704, 0.0833, 0.2611], ["O", 0.238, 0.206, 0.849], ["O", 0.3831, 0.6902, 0.4851], ["O", 0.7414, 0.4299, 0.4979], ["O", 0.8857, 0.191, 0.9839], ["O", 0.6455, 0.0918, 0.3648], ["O", 0.2797, 0.4004, 0.4797], ["O", 0.6362, 0.8611, 0.8985], ["Ta", 0.3995, 0.8442, 0.4803], ["Ta", 0.9816, 0.9144, 0.7031], ["O", 0.6312, 0.3368, 0.9361], ["Ta", 0.0213, 0.6242, 0.3304], ["O", 0.9789, 0.3891, 0.5957], ["Ta", 0.2038, 0.3629, 0.8522], ["O", 0.2403, 0.625, 0.8597], ["O", 0.8253, 0.659, 0.6033], ["O", 0.1148, 0.0609, 0.4138], ["O", 0.2165, 0.8749, 0.9008], ["O", 0.8118, 0.2912, 0.7557]]}, "structure_after_r2scan": {"lattice_angstrom": [[11.72, 0.056, 0.158], [0.056, 11.613, 0.068], [0.158, 0.068, 11.116]], "sites_fractional": [["La", 0.7969, 0.9921, 0.9472], ["Ta", 0.5257, 0.2848, 0.2579], ["La", 0.6739, 0.8695, 0.2681], ["Ta", 0.4719, 0.863, 0.9306], ["Ta", 0.2158, 0.074, 0.5605], ["O", 0.8375, 0.4489, 0.9758], ["O", 0.672, 0.1031, 0.8241], ["Ta", 0.8886, 0.3563, 0.4534], ["O", 0.4511, 0.1611, 0.2025], ["O", 0.4137, 0.9973, 0.8552], ["O", 0.7592, 0.6389, 0.8955], ["O", 0.8685, 0.2162, 0.5527], ["O", 0.9738, 0.3244, 0.1553], ["Ta", 0.8548, 0.655, 0.042], ["O", 0.1178, 0.7624, 0.0647], ["O", 0.6093, 0.5477, 0.3387], ["O", 0.1808, 0.4297, 0.7054], ["O", 0.3416, 0.4294, 0.9078], ["O", 0.3819, 0.7405, 0.0209], ["O", 0.1174, 0.4005, 0.0119], ["O", 0.6785, 0.2635, 0.2077], ["O", 0.8408, 0.8726, 0.7649], ["La", 0.6759, 0.7356, 0.7265], ["O", 0.5118, 0.2944, 0.423], ["Ta", 0.1149, 0.3827, 0.2023], ["O", 0.3989, 0.5271, 0.699], ["Ta", 0.6668, 0.5065, 0.9459], ["Ta", 0.1293, 0.7263, 0.894], ["O", 0.3937, 0.6406, 0.2459], ["O", 0.9381, 0.6162, 0.1822], ["O", 0.0401, 0.9784, 0.2007], ["O", 0.9063, 0.5323, 0.3953], ["O", 0.6101, 0.6326, 0.5571], ["O", 0.2074, 0.0599, 0.0171], ["O", 0.4669, 0.9245, 0.0923], ["Ta", 0.6712, 0.257, 0.798], ["Ta", 0.2587, 0.0444, 0.8434], ["O", 0.3295, 0.1023, 0.6795], ["O", 0.0296, 0.3056, 0.8352], ["O", 0.0618, 0.3691, 0.3786], ["Ta", 0.5426, 0.5788, 0.1934], ["O", 0.9375, 0.0838, 0.7534], ["O", 0.4612, 0.7383, 0.8099], ["O", 0.439, 0.8745, 0.3367], ["Ta", 0.4168, 0.5766, 0.8475], ["Ta", 0.9402, 0.3273, 0.9867], ["Ta", 0.1437, 0.4346, 0.534], ["O", 0.5895, 0.5423, 0.8018], ["Ta", 0.1139, 0.9248, 0.0589], ["O", 0.2513, 0.8854, 0.1868], ["O", 0.2569, 0.9093, 0.5408], ["Ta", 0.7599, 0.1361, 0.2804], ["O", 0.5171, 0.5537, 0.0094], ["O", 0.0042, 0.9343, 0.9356], ["O", 0.1451, 0.0084, 0.7286], ["O", 0.4712, 0.4226, 0.197], ["O", 0.1104, 0.2009, 0.6025], ["Ta", 0.004, 0.9454, 0.3755], ["Ta", 0.9615, 0.232, 0.6879], ["O", 0.5175, 0.9055, 0.5803], ["O", 0.1433, 0.5419, 0.2356], ["O", 0.9879, 0.9265, 0.5525], ["O", 0.5725, 0.2775, 0.6735], ["O", 0.0741, 0.7839, 0.7459], ["O", 0.2267, 0.2774, 0.2069], ["La", 0.4658, 0.4954, 0.5058], ["O", 0.7052, 0.5689, 0.109], ["Ta", 0.3885, 0.796, 0.1795], ["O", 0.0295, 0.7837, 0.3492], ["O", 0.3323, 0.119, 0.4507], ["O", 0.859, 0.0023, 0.3549], ["O", 0.8661, 0.2481, 0.3311], ["O", 0.7468, 0.0334, 0.1535], ["O", 0.8155, 0.8022, 0.0773], ["O", 0.9868, 0.6501, 0.9338], ["O", 0.114, 0.5816, 0.4751], ["O", 0.7662, 0.7317, 0.3652], ["O", 0.5647, 0.7433, 0.1721], ["Ta", 0.7482, 0.6046, 0.4712], ["La", 0.5099, 0.1268, 0.5581], ["La", 0.2796, 0.0845, 0.2414], ["O", 0.2448, 0.2141, 0.8588], ["O", 0.3844, 0.6861, 0.5092], ["O", 0.7492, 0.4265, 0.4912], ["O", 0.8653, 0.1932, 0.9883], ["O", 0.644, 0.0848, 0.3804], ["O", 0.2849, 0.4011, 0.4757], ["O", 0.6264, 0.8666, 0.905], ["Ta", 0.3985, 0.839, 0.4999], ["Ta", 0.9853, 0.9198, 0.7209], ["O", 0.6322, 0.3437, 0.9361], ["Ta", 0.0264, 0.6221, 0.3256], ["O", 0.9831, 0.3897, 0.5945], ["Ta", 0.2045, 0.3679, 0.8623], ["O", 0.2462, 0.6249, 0.8633], ["O", 0.8224, 0.6598, 0.5992], ["O", 0.1229, 0.0504, 0.4051], ["O", 0.2225, 0.8779, 0.902], ["O", 0.8195, 0.3042, 0.7619]]}, "run_times": ["r²SCAN and HSE06 on the channel's crystal in our DFT code (8 atoms): 8 s on 16 vCPUs (Intel Xeon).", "melt, quench and vibrations of the glass with PET-MAD, 6 runs (99 atoms): 1,501 to 2,446 s each on 4 vCPUs (AMD EPYC).", "r²SCAN relaxation of the glass in our DFT code, 6 runs (99 atoms): 170 to 598 s each on 16 vCPUs (AMD EPYC, Intel Xeon).", "levels of the glass in our DFT code, once with HSE06 and twice with dielectric-dependent PBE0, 6 runs (99 atoms): 294 to 474 s each on 16 vCPUs (AMD EPYC, Intel Xeon).", "melt and quench of the insulator on the channel with PET-MAD, 10 runs (279 atoms): 674 to 2,924 s each on 16 vCPUs (AMD EPYC, Intel Xeon).", "r²SCAN relaxation of the stack in our DFT code, 10 runs (375 atoms): 217 to 398 s each on 16 vCPUs (AMD EPYC, Intel Xeon)."]}